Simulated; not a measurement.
{"formula": "TiS3", "space_group": "P2_1/m", "property": "relaxed structure and ground state", "method": {"name": "vdW-DF-cx", "program": "VASP 6.6.1", "in_general": "The crystal is relaxed with density functional theory in VASP, a plane-wave PAW code, using vdW-DF-cx, a nonlocal van der Waals functional, with spin. DFT starts from a learned potential's guess (PET-MAD or PET-OMat) where that lies near the starting structure, and from the starting structure too where the guess goes far. A few collinear magnetic orders are tried wherever a moment survives, and the relaxation keeps the starting symmetry unless such an order lowers it. All this is at 0 K, for perfectly ordered crystals, without zero-point energy, spin–orbit coupling or a Hubbard U. VASP gives the energies, forces and stresses, and our own optimiser moves the atoms and the cell, with the stress corrected for the finite cutoff."}, "values": {"volume_Å3_per_atom": 18.03, "density_g_per_cm3": 3.32, "formation_energy_eV_per_atom": -1.099, "band_gap_eV": 0.23, "least_direct_gap_eV": 0.27, "magnetic_order": "none"}, "structure": {"cell": {"a": 4.937, "b": 3.374, "c": 8.731, "beta": 97.35}, "sites": [["Ti", "2e", 0.2154, 0.25, 0.3459], ["S", "2e", 0.0344, 0.25, 0.8239], ["S", "2e", 0.6188, 0.25, 0.8284], ["S", "2e", 0.7379, 0.25, 0.4485]], "relaxed_in": "vdW-DF-cx", "starting_structure": "a measured one from the Crystallography Open Database", "before_relaxation": {"space_group": "P2_1/m", "cell": {"a": 4.948, "b": 3.379, "c": 8.748, "beta": 97.62}, "sites": [["Ti", "2e", 0.2128, 0.25, 0.349], ["S", "2e", 0.0386, 0.25, 0.8236], ["S", "2e", 0.6117, 0.25, 0.827], ["S", "2e", 0.7399, 0.25, 0.4486]]}}, "measured": ["Measured at 293 K: a = 4.948 Å, b = 3.379 Å, c = 8.748 Å and β = 97.62° (Lipatov et al., Nanoscale, 2015; COD 1520546). The relaxed volume is 0.5% smaller. In the measured cell, the relaxed fractional coordinates put every atom within 0.04 Å of its measured place."], "notes_on_the_results": {"notes": ["Relaxed TiS₃: space group P2_1/m, 8 atoms in the primitive cell, 18.03 Å³ per atom, 3.32 g/cm³", "Neighbours: Ti has 8 S at 2.45 to 2.63 Å. S1 has 1 S at 2.06 Å and 2 Ti at 2.47 Å. S2 has 1 S at 2.06 Å and 2 Ti at 2.48 Å. S3 has 4 Ti (2 at 2.45, 1 at 2.62 and 1 at 2.63 Å). The shortest Ti–Ti distance is 3.37 Å.", "The strongest bonds, judged by their lengths, form layers, and the shortest contact between those is S–S at 3.56 Å.", "Formation energy: −1.099 eV per atom, from ω-Ti (space group P6/mmm; vdW-DF-cx puts this form 14 meV per atom lower than hcp Ti) and orthorhombic S₈ (space group Fddd).", "Magnetism: no moments. No lower state came from starting with parallel or opposed spins.", "Band gap (vdW-DF-cx): 0.23 eV, indirect, from a point near k = (0.17, 0, −0.03) to the zone-boundary point k = (0, 0, 0.5). The least direct gap is 0.27 eV, at the zone-boundary point k = (0, 0, 0.5). Here k is in the reciprocal axes of the conventional cell."]}, "run_times": {"this_calculation": ["VASP, vdW-DF-cx single point, 4 runs (8 atoms): from 35 s (72 k-points, light settings) to 90 s (144 k-points) on 16 vCPUs, summing to 3.7 min.", "The learned potential PET-OMat, finite-difference Hessian to precondition DFT's relaxation, 2 runs (8 atoms): 10 to 11 s each on 4 vCPUs (AMD EPYC).", "VASP, vdW-DF-cx relaxation, 2 runs (8 atoms): 3.4 min (150 k-points, 3 steps) and 5.3 min (72 k-points, 7 steps) on 16 vCPUs.", "VASP, vdW-DF-cx single point with band energies (8 atoms, 150 k-points, bands at 321 k-points): 2.6 min on 16 vCPUs (AMD EPYC).", "Together these used 4.0 vCPU-hours."]}}